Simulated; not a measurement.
{"step": "cyclo[CH2CH2CH2CHCH]* → cyclo[CH2CH2CHCHCH]* + H*", "face": "CoSi₂(110)", "about": "Part of a network of reactions for the thermal atomic layer deposition of CoSi2 on itself. The slab was cut from the crystal at rev-vdW-DF2's lattice (a = 5.349 Å), and is 7.6 Å thick, with its lowest 60% of atoms held and Co and Si outermost. In rev-vdW-DF2 its surface energy is 16% above that of the lowest face that was tried, (111), at chemical potentials midway between those of the film's equilibria with its two neighbouring solids. In rev-vdW-DF2's tests of this slab with Cl, CO and an adatom, a finer k-mesh than the energies' moved an energy of adsorption by up to 0.03 eV (1.8%), a wider cell (where the site was the same) by 0.02 eV (1.3%), and more held layers by 0.03 eV (1.8%), where the percentages are of those energies' mean size.", "method": "Plane-wave PAW DFT in our DFT code. rev-vdW-DF2 made the structures and vibrations, from starts that learned potentials proposed, and r²SCAN+rVV10, optB88-vdW and RPBE are single points on those structures. optB88-vdW is close kin to rev-vdW-DF2, so their agreement shows little, and RPBE has no dispersion, so it binds large fragments too weakly. A star marks what is adsorbed. Each fragment is alone in its cell on a clean face, where a film that grows is crowded and rough. Energies are electronic, with no zero-point energy unless they say so. The slab is Co30Si60, with its lowest 54 atoms held, in a cell of 1.21 nm² by 25 Å, with a dipole correction. Its k-mesh is 2×2 shifted for structures and 3×3 shifted for energies, which are extrapolated from a Gaussian smearing of 0.2 eV. Each energy had a search for lower electronic states. rev-vdW-DF2's also tested for a magnet, and the other methods have spin only where it found one. Wavenumbers are with the slab held still, so by the reduced mass the stretch of a bond to one of its atoms is too low, by up to about half where that atom is much the lighter. Reactants and products are each at their lowest found, and apart, from runs that aren't among those timed here. Free molecules and solids were relaxed in rev-vdW-DF2 too, in cells and meshes of their own, and each method has one cutoff for them and the slab. Atoms count as bonded within 1.22 times the sum of their covalent radii plus 0.1 Å, and hollows of different stacking aren't told apart.", "search": "The learned potential PET-MAD began 18 scans and 40 guesses with the bonds half made, and refined the lowest, which it also tried at 24 other places. Another learned potential climbed from 32 copies of the lowest tops. DFT tried 2 of the lowest paths, and a lower one may exist. Moves between sites and conformers are taken to be faster than the step. One calculator jumped between all these structures, which is the likely cause of any warning on its trajectory's energy.", "known_errors": ["Against 15 barriers of small molecules on Ru, Rh, Ir and NiAl, derived from measurements (three are those of functionals that match molecular beams, one of them RPBE), the mean absolute error was 0.41 eV (46% of the mean size) in rev-vdW-DF2, 0.50 (55%) in r²SCAN+rVV10, 0.35 (39%) in optB88-vdW and 0.16 (18%) in RPBE. On average rev-vdW-DF2 put the 7 from the gas 0.56 eV (77%) too low, the 5 splittings on the surface 0.29 eV (31%) too low and the 3 recombinations 0.28 eV (22%) too high. In rev-vdW-DF2, 29 differences between them of over 0.2 eV (0.87 on average) were 58% off, and 86% had the right sign. So rev-vdW-DF2 missed our pass mark (0.2 eV and 25%, with differences under 50% off and 85% right in sign). RPBE met it. Trends between faces are barely tested. No measured case had a halogen, a precursor or a large ligand, or was on Mo or a silicide.", "A random 162 steps were searched again on PET-MAD alone, about three times as hard and from another seed. In rev-vdW-DF2 its top was over 0.1 eV lower (about 14% of a typical barrier) in 24, and that much higher in 11. Only 10 of the lower ones were converged saddles that lead to the products, and those were at most 0.5 eV lower.", "As a test of the program alone, VASP made r²SCAN+rVV10 single points on the same structures for 1099 steps of smaller fragments without spin. Its barriers differed from our DFT code's by a mean 0.004 eV (0.6% of their mean size), and by at most 0.03."], "outcome": "The top is a saddle that was converged on DFT's forces, with a negative curvature along its mode. DFT relaxations from its two sides gave the structures before and after it. Those could stop at 0.05 eV/Å, so either may be a shelf and no true minimum.", "top_above_the_reactants_eV": {"rev-vdW-DF2": 0.83, "r²SCAN+rVV10": 0.77, "optB88-vdW": 1.01, "RPBE": 1.04, "range": "0.27 eV, 30% of their mean size (0.24 eV without RPBE)"}, "top_above_the_free_molecule_eV": {"rev-vdW-DF2": -0.55, "r²SCAN+rVV10": -0.77, "optB88-vdW": -0.48, "RPBE": 0.6, "range": "1.37 eV, 228% of their mean size (0.29 eV without RPBE)", "signs": "differ, but only by RPBE's"}, "reaction_energy_eV": {"rev-vdW-DF2": 0.52, "r²SCAN+rVV10": 0.41, "optB88-vdW": 0.68, "RPBE": 0.75, "range": "0.34 eV, 58% of their mean size (0.27 eV without RPBE)", "signs": "agree"}, "rates": {"about": "By transition-state theory, at kT/h over the highest in free energy of the top and the two sides, with no tunnelling, diffusion or count of equivalent paths. Where two fragments meet, a constant is per site, and is to be multiplied by both coverages. The adsorbate's atoms vibrate harmonically on a rigid slab, with imaginary modes and those under 50 cm⁻¹ raised to that, which understates the entropy of what is loosely bound.", "°C": [200, 300, 400], "forward": {"rev-vdW-DF2_zero_point_change_to_the_top_eV": -0.16, "rev-vdW-DF2_prefactor_over_the_top_at_300_°C_per_s": "5.8e+12", "log10_rate_constant_per_s": {"rev-vdW-DF2": [5.5, 6.8, 7.8], "r²SCAN+rVV10": [6.1, 7.3, 8.2], "optB88-vdW": [3.6, 5.2, 6.4], "RPBE": [3.3, 5.0, 6.2], "range": [2.8, 2.3, 2.0], "range_without_RPBE": [2.5, 2.1, 1.8]}}, "backward": {"rev-vdW-DF2_zero_point_change_to_the_top_eV": -0.01, "rev-vdW-DF2_prefactor_over_the_top_at_300_°C_per_s": "6.9e+12", "log10_rate_constant_per_s": {"rev-vdW-DF2": [9.7, 10.3, 10.7], "r²SCAN+rVV10": [9.1, 9.8, 10.3], "optB88-vdW": [9.4, 10.0, 10.5], "RPBE": [9.8, 10.4, 10.8], "range": [0.7, 0.6, 0.5], "range_without_RPBE": [0.6, 0.5, 0.4]}}, "from_the_gas": {"about": "Of an ideal gas that is trapped at every collision, and then either leaves or takes this step, on 15 sites a nm².", "collisions_per_site_and_s_at_10_Pa": [9800.0, 8900.0, 8200.0], "log10_chance_per_collision": {"rev-vdW-DF2": [0.0, -0.2, -0.5], "r²SCAN+rVV10": [0.0, 0.0, 0.0], "optB88-vdW": [-0.1, -0.5, -1.0], "RPBE": [-10.9, -9.8, -9.0], "range": [10.9, 9.8, 9.0], "range_without_RPBE": [0.1, 0.5, 1.0]}}}, "in_rev-vdW-DF2": {"apart": {"cyclo[CH2CH2CH2CHCH]*": "C to 1 Si (×2)", "cyclo[CH2CH2CHCHCH]*": "C to 1 Co (×2); C to 1 Si", "H*": "H to 1 Co and 1 Si"}, "along_the_path": {"before": {"eV_against_the_top_on_the_structures_mesh": -0.17, "parting_C5–H6_Å": 1.19, "bonded": "C to 1 Si; C to 1 Co (×2); H to 1 Co"}, "top": {"eV_against_the_top_on_the_structures_mesh": 0.0, "parting_C5–H6_Å": 1.59, "bonded": "C to 1 Si; C to 1 Co (×2); H to 1 Co"}, "after": {"eV_against_the_top_on_the_structures_mesh": -0.19, "parting_C5–H6_Å": 2.27, "bonded": "C to 1 Si; C to 1 Co (×2); H to 1 Co and 1 Si"}}, "at_the_top": {"bonds_to_the_slab_Å": {"C1–Si(s)": [1.94], "C3–Co(s)": [2.11], "C5–Co(s)": [2.15], "H6–Co(s)": [1.54]}, "own_bonds_Å": {"C1–C3": 1.51, "C3–C5": 1.43, "C5–C8": 1.53, "C1–C11": 1.55, "C8–C11": 1.55}, "bader_charge_e": -0.72, "bader_charges_e": {"C1": -0.58, "C3": -0.15, "C5": -0.09, "C8": 0.04, "C11": 0.03}, "work_function_eV": {"clean": 5.09, "with_it": 4.36}, "d_band_centre_of_the_bonded_atoms_when_clean_eV": -1.17, "largest_move_of_a_slab_atom_Å": 0.34, "wavenumbers_cm-1": "772i 92 96 133 196 227 319 418 497 554 684 720 777 851 879 907 924 960 1014 1034 1070 1101 1152 1179 1208 1238 1257 1296 1351 1422 1436 1830 2903 2938 2956 2970 2980 3032 3045", "structure_Å": "C1 0.00 0.00 1.91; H2 -0.91 -0.53 2.21; C3 -0.15 1.50 1.90; H4 -1.15 1.94 1.99; C5 1.01 2.14 2.44; H6 1.95 2.81 1.35; H7 0.90 3.12 2.91; C8 1.89 1.09 3.11; H9 2.93 1.11 2.74; H10 1.94 1.32 4.19; C11 1.20 -0.27 2.86; H12 0.82 -0.69 3.81; H13 1.90 -1.02 2.44; Si(s) 0.44 -0.19 0.04; Co(s) 0.98 2.24 0.29"}}, "notes": ["No barrier was sought between the gas and its adsorbed state."], "run_times": ["a search for a fragment's poses with the learned potential PET-MAD (103 atoms): 1,005 s on 16 vCPUs (AMD EPYC).", "a search for a step's saddles with the learned potential PET-MAD (103 atoms): 2,214 s on 16 vCPUs (Intel Xeon).", "rev-vdW-DF2 search for a saddle and its ends in our DFT code, with the learned potential PET-MAD choosing the steps (103 atoms): 744 s on 16 vCPUs (AMD EPYC).", "rev-vdW-DF2 relaxation of a slab in our DFT code (90 atoms): 25 s on 16 vCPUs (AMD EPYC).", "rev-vdW-DF2 single point on a slab in our DFT code, with a search for lower electronic states, 3 runs (90 to 103 atoms): 59 to 470 s each on 16 vCPUs (AMD EPYC, Intel Xeon).", "r²SCAN+rVV10 single point on a slab in our DFT code, with a search for lower electronic states, 2 runs (90 to 103 atoms): 110 to 132 s each on 16 vCPUs (AMD EPYC).", "optB88-vdW single point on a slab in our DFT code, with a search for lower electronic states, 2 runs (90 to 103 atoms): 64 to 154 s each on 16 vCPUs (AMD EPYC, Intel Xeon).", "RPBE single point on a slab in our DFT code, with a search for lower electronic states, 2 runs (90 to 103 atoms): 38 to 125 s each on 16 vCPUs (AMD EPYC, Intel Xeon).", "searches for saddles and their ends with a learned potential, and not DFT (103 atoms): 19 s on one shared H100.", "rev-vdW-DF2 force constants of an adsorbate by finite differences in our DFT code, 3 runs (103 atoms): 267 to 1,661 s each on 16 vCPUs (AMD EPYC, Intel Xeon)."]}